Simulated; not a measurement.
{"formula": "RhZn2Al", "space_group": "I4/mmm", "property": "orbital make-up of the electronic states", "method": {"name": "r²SCAN, with Löwdin's projections of the states", "program": "our DFT code", "known_error": "In our tests on 61 crystals, our DFT code and VASP agreed within 0.05 eV on a centre and 1 point on a share nine times in ten, but another choice of orbitals often changes a share by 10 to 60% of itself, and typically moves a centre by 0.1 eV, or by 0.3 for an early metal's d and 0.7 for a metal's p."}, "notes": ["Our DFT code projects the states on free atoms' orbitals, made orthogonal by Löwdin's method, and our own script averages over energy, so counts and shares are approximate.", "A shell's centre is the mean energy of the middle 80% of its filled states, over all its element's atoms, and its marks are the means around their 10% and 90% points. Its count includes its share of the bonds, so a formally empty shell has one too.", "In our tests against measurement (in arXiv:1505.05245 and arXiv:2007.11150), r²SCAN put the d states of Zn and Cd 1.6 to 3.2 eV too high.", "Energies are from the Fermi level, and states are counted down to −12 eV, or −17 for Zn 3d and Al 3p. A shell may have gaps between its marks, so its centre is a mean and needn't be a level. Weight in a distant band can pull a mark far out, and the centre too.", "Densities of states are of both spins, and are converged to about 5%, except beside narrow peaks and in dips. Those at the Fermi level are averaged over about 0.1 eV, so beside a steep edge they take in its tail.", "The rest of the states lies in shells that aren't named, such as most elements' outer s, or in no orbital, as between the atoms. Most metals' empty p shells aren't projected on, so their neighbours' counts and shares take in part of that weight."], "structure": {"cell": {"a": 3.64, "c": 8.186}, "sites": [["Rh", "2a", 0, 0, 0], ["Zn", "4d", 0, 0.5, 0.25], ["Al", "2b", 0, 0, 0.5]], "relaxed_in": "r²SCAN", "starting_structure": "a calculated one from the Alexandria database"}, "values": {"filled_shells": {"Rh 4d": {"electrons_per_atom": 8.7, "centre_eV": -2.84, "lower_mark_eV": -5.1, "upper_mark_eV": -1.2}, "Zn 3d": {"electrons_per_atom": 9.9, "centre_eV": -7.84, "lower_mark_eV": -8.4, "upper_mark_eV": -7.2}, "Al 3p": {"electrons_per_atom": 2.6, "centre_eV": -4.55, "lower_mark_eV": -8.4, "upper_mark_eV": -1.1}}, "states_at_the_fermi_level_per_eV_per_atom": 0.22, "mean_states_per_eV_per_atom_in_ranges_from_the_fermi_level": {"−1.5 to 0 eV": 0.4, "−0.3 to 0 eV": 0.23, "0 to 0.3 eV": 0.21, "0 to 1.5 eV": 0.22}, "shares_at_the_fermi_level_percent": {"Rh 4d": 35, "Al 3p": 31, "Zn 3d": 2, "the rest": 32}, "states_at_the_fermi_level_per_eV_per_atom_of_its_element": {"Rh 4d": 0.31, "Zn 3d": 0.007, "Al 3p": 0.27}}, "ground_state": {"method": "r²SCAN", "program": "our DFT code", "energy_above_hull_meV_per_atom": 52, "magnetic_order": "none"}, "notes_on_the_results": {"notes": ["Within 1.5 eV of the Fermi level the density of states, per eV and atom and averaged over about 0.1 eV, is highest (0.74) at −1.35 eV. Within 1.5 eV of the Fermi level it is lowest (0.18) at +0.70 eV."]}, "run_times": {"this_property": ["Our DFT code, r²SCAN single point with density of states (4 atoms, 11×11×11 k-mesh, 20×20×20 k-mesh for the density of states): 25 s on 4 vCPUs (AMD EPYC)."]}}